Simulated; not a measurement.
{"formula": "KRuCl6", "space_group": "R-3", "property": "band gap", "method": {"name": "HSE06, without phonons or spin–orbit coupling", "program": "dft", "known_error": "In our one test on a magnet of a 4d or 5d metal HSE06's gap was about 2 eV wider than the measured one, and in 44 magnetic insulators of 3d metals it missed by 0.7 eV on average."}, "notes": ["Whether the gap is direct is judged in the zone of the magnetic cell, which is twice as large as the crystal's primitive cell and folds its bands.", "The remaining notes are on the crystal's structure and ground state.", "r²SCAN+rVV10 can choose the wrong magnetic order, or give one to a crystal that really has none."], "caution": "The crystal's structure or ground state is in some doubt; see the notes after the results.", "values": {"band_gap_eV": 1.81, "gap_type": "indirect, but nearly direct", "least_direct_gap_eV": 1.84}, "structure": {"cell": {"a": 9.122, "c": 8.176}, "sites": [["K", "3a", 0, 0, 0], ["Ru", "3b", 0, 0, 0.5], ["Cl", "18f", 0.0533, 0.2264, 0.6643]], "relaxed_in": "r²SCAN+rVV10", "starting_structure": "a calculated one, made by putting other elements into a structure from the Materials Project or the Crystallography Open Database and relaxing it with the learned potential PET-OMat"}, "ground_state": {"method": "r²SCAN+rVV10", "program": "dft", "energy_above_hull_meV_per_atom": 1, "band_gap_eV": 0.96, "magnetic_order": "antiferromagnetic"}, "notes_on_the_results": {"notes": ["The remaining notes are on the crystal's structure and ground state.", "The ground state leaves out spin–orbit coupling, which is strong on Ru, and can change or remove the moments, and with them the order and any gap."]}, "run_times": {"this_property": ["HSE06 single point with band energies (16 atoms, 3×3×3 k-mesh, bands at 4 k-points, spin-polarised): 83 s on 16 vCPUs (Intel Xeon)."]}}